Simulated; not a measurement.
{"formula": "Be2CoCl6", "space_group": "C2/c", "property": "orbital make-up of the electronic states", "method": {"name": "r²SCAN+U (U = 2.3 eV on Co), with Löwdin's projections of the states", "program": "our DFT code", "known_error": "In our tests on eleven compounds of Cr to Ni, VASP's U, which acts on other orbitals than our DFT code's, gave the d states 1 to 9 points more of the valence edge, in one made the lowest empty state another band's, and moved the d states' centre up by up to 0.4 eV and the anion's p down by up to 0.6 in the five where those were compared, while another choice of orbitals often changes a share by 10 to 60% of itself."}, "notes": ["Our DFT code projects the states on free atoms' orbitals, made orthogonal by Löwdin's method, and our own script averages over energy, so counts and shares are approximate.", "A shell's centre is the mean energy of the middle 80% of its filled states, over all its element's atoms, and its marks are the means around their 10% and 90% points. Its count includes its share of the bonds, so a formally empty shell has one too.", "Energies are from the valence-band top, and states are counted down to −12 eV, or −17 for Cl 3p. A shell may have gaps between its marks, so its centre is a mean and needn't be a level. Weight in a distant band can pull a mark far out, and the centre too.", "The U lowers the filled states of the shell that it acts on and raises the empty ones, so these figures depend on its size.", "The shares of the highest filled and the lowest empty state are means over any states that are degenerate with them. Those within 0.3 eV can differ, since a flatter band nearby can outweigh that state.", "The rest of the states lies in shells that aren't named, such as most elements' outer s, or in no orbital, as between the atoms. Most metals' empty p shells aren't projected on, so their neighbours' counts and shares take in part of that weight.", "The remaining notes are on the crystal's structure and ground state.", "In our tests on five chlorides and bromides, the gap in r²SCAN with a U was up to 1.5 eV too narrow.", "r²SCAN+U can choose the wrong magnetic order, or give one to a crystal that really has none."], "caution": "The crystal's structure or ground state is in some doubt; see the notes after the results.", "values": {"filled_shells": {"Co 3d": {"electrons_per_atom": 7.2, "centre_eV": -2.87, "lower_mark_eV": -4.9, "upper_mark_eV": -0.5}, "Cl 3p": {"electrons_per_atom": 5.4, "centre_eV": -1.96, "lower_mark_eV": -4.2, "upper_mark_eV": -0.6}}, "shares_within_0.3_eV_of_the_valence_band_top_percent": {"Cl 3p": 68, "Co 3d": 31, "the rest": 1}, "shares_within_0.3_eV_of_the_conduction_band_bottom_percent": {"Co 3d": 86, "Cl 3p": 9, "the rest": 5}, "shares_of_the_highest_filled_state_percent": {"Cl 3p": 70, "Co 3d": 29, "the rest": 1}, "shares_of_the_lowest_empty_state_percent": {"Co 3d": 86, "Cl 3p": 8, "the rest": 6}}, "structure": {"cell": {"a": 12.386, "b": 12.6, "c": 5.792, "beta": 114.19}, "sites": [["Be", "8f", 0.2207, 0.0774, 0.3277], ["Co", "4e", 0, 0.2875, 0.25], ["Cl", "8f", 0.1071, 0.3926, 0.5915], ["Cl", "8f", 0.1196, 0.1958, 0.1069], ["Cl", "8f", 0.1806, 0.0639, 0.6335]], "relaxed_in": "r²SCAN+U (U = 2.3 eV on Co)", "starting_structure": "a calculated one from the Alexandria database"}, "ground_state": {"method": "r²SCAN+U", "program": "our DFT code", "energy_above_hull_meV_per_atom": 32, "magnetic_order": "antiferromagnetic"}, "notes_on_the_results": {"notes": ["The remaining notes are on the crystal's structure and ground state.", "The electrons with a U may settle in several states, and this is the lowest that a search found in this cell."]}, "run_times": {"this_property": ["Our DFT code, r²SCAN+U single point with density of states (18 atoms, 45 k-points, 539-point k-mesh for the density of states, spin-polarised): 70 s on 16 vCPUs (AMD EPYC)."]}}